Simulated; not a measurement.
{"formula": "PdAu7In4", "space_group": "P-1", "property": "Bader charges", "method": {"name": "r²SCAN, with Bader's analysis of the density", "program": "our DFT code", "known_error": "In our tests on over 100 crystals, our DFT code's and VASP's mean charges of an element differed by 0.01 e in the median, and by about 0.3 e at most, in perchlorates, where our DFT code's match a calculation with all the electrons."}, "notes": ["Sites are numbered by element in the order of the structure's list, and are given only where an element's atoms differ by 0.05 e or more.", "A Bader charge is not an oxidation state: in a salt it's usually smaller, and in an alloy it also counts how the atoms share the space.", "Our own script averages the atoms' charges, and gives any maximum of the density on a bond between two like atoms of a non-metal or metalloid to those atoms.", "Electrons between the atoms, as in an electride, count as an atom's unless the density has a maximum there.", "The values leave out spin–orbit coupling."], "values": {"mean_charges_e": {"Pd": -0.27, "Au": -0.44, "In": 0.83}, "charges_of_unlike_sites_e": {"Au1": -0.37, "Au2": -0.56, "Au3": -0.43, "Au4": -0.36}, "mean_basin_volumes_Å3": {"Pd": 16.6, "Au": 21.9, "In": 17.5}}, "structure": {"cell": {"a": 5.679, "b": 7.139, "c": 7.231, "alpha": 121.39, "beta": 105.06, "gamma": 88.43}, "sites": [["Pd", "1a", 0, 0, 0], ["Au", "1d", 0.5, 0, 0], ["Au", "2i", 0.232, 0.5681, 0.8186], ["Au", "2i", 0.2329, 0.8492, 0.2795], ["Au", "2i", 0.4394, 0.2829, 0.4561], ["In", "2i", 0.0709, 0.7964, 0.5798], ["In", "2i", 0.246, 0.3813, 0.0872]], "relaxed_in": "r²SCAN", "starting_structure": "a calculated one from the Alexandria database"}, "ground_state": {"method": "r²SCAN", "program": "our DFT code", "energy_above_hull_meV_per_atom": 26, "magnetic_order": "none"}, "run_times": {"this_property": ["Our DFT code, r²SCAN single point with Bader charges (12 atoms, 392 k-points): 45 s on 16 vCPUs (AMD EPYC)."]}}